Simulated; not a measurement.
{"formula": "C24H16Cu4N30", "space_group": "P-1", "property": "effective masses", "method": {"name": "r²SCAN+rVV10 without spin–orbit coupling or phonons, as the bare bands' conductivity masses, averaged over each edge's carriers at 300 K", "program": "The DFT code and BoltzTraP2 26.3.1"}, "notes": ["A carrier's mass is the harmonic mean over directions.", "The distance to the next band is the least at one k-point, among the states within 0.1 eV of the edge.", "A density-of-states mass is that of one band with both spins which would hold as many carriers.", "The moments are held in their order, which a real crystal may have lost at 300 K. Another order, even of nearly the same energy, can halve or double a heavy mass.", "Values are capped at 50 mₑ. A heavier mass is only rough, and the interpolation's noise can make it far too light.", "Coordinates of k are in the reciprocal axes of the conventional cell.", "The remaining notes are on the crystal's structure and ground state.", "r²SCAN makes azides too stable beside N₂. So an azide can seem stable though the real one would release energy by giving off N₂.", "Without a U, the gap in r²SCAN+rVV10 of a compound with moments on an open d shell can be several times too narrow.", "r²SCAN+rVV10 can choose the wrong magnetic order, or give one to a crystal that really has none."], "caution": "Some of these results are doubtful; see the notes after them.", "structure": {"cell": {"a": 7.861, "b": 9.385, "c": 11.688, "alpha": 72.43, "beta": 84.32, "gamma": 75.16}, "sites": [["Cu", "2i", 0.0339, 0.0494, 0.3639], ["Cu", "2i", 0.3278, 0.9263, 0.8165], ["C", "2i", 0.0257, 0.1126, 0.8971], ["C", "2i", 0.0334, 0.3769, 0.7551], ["C", "2i", 0.085, 0.2172, 0.7881], ["C", "2i", 0.1012, 0.4598, 0.6488], ["C", "2i", 0.1311, 0.8667, 0.0342], ["C", "2i", 0.2193, 0.3816, 0.5791], ["C", "2i", 0.2722, 0.2222, 0.6208], ["C", "2i", 0.2954, 0.7449, 0.0587], ["C", "2i", 0.3492, 0.6488, 0.1718], ["C", "2i", 0.3664, 0.432, 0.9136], ["C", "2i", 0.4298, 0.3371, 0.0244], ["C", "2i", 0.4794, 0.4405, 0.8143], ["N", "2i", 0.0284, 0.7417, 0.8555], ["N", "2i", 0.0397, 0.3158, 0.0567], ["N", "2i", 0.1075, 0.7978, 0.7676], ["N", "2i", 0.15, 0.9076, 0.5142], ["N", "2i", 0.146, 0.9797, 0.9342], ["N", "2i", 0.1915, 0.9332, 0.2676], ["N", "2i", 0.2083, 0.1427, 0.7231], ["N", "2i", 0.2288, 0.2449, 0.325], ["N", "2i", 0.2656, 0.7934, 0.5205], ["N", "2i", 0.3092, 0.9681, 0.2017], ["N", "2i", 0.3772, 0.686, 0.5252], ["N", "2i", 0.3774, 0.185, 0.3191], ["N", "2i", 0.4062, 0.7486, 0.9619], ["N", "2i", 0.4247, 0.9915, 0.1345], ["N", "2i", 0.4711, 0.8782, 0.6815], ["H", "2i", 0.055, 0.5641, 0.1878], ["H", "2i", 0.061, 0.5843, 0.6223], ["H", "2i", 0.2301, 0.4945, 0.9078], ["H", "2i", 0.2758, 0.4415, 0.4962], ["H", "2i", 0.2626, 0.6511, 0.2491], ["H", "2i", 0.3696, 0.1548, 0.5733], ["H", "2i", 0.345, 0.3275, 0.1038], ["H", "2i", 0.4349, 0.5136, 0.7261]], "relaxed_in": "r²SCAN+rVV10", "starting_structure": "a measured one from the Crystallography Open Database"}, "values": {"electron_mass_mₑ": 33, "electron_masses_by_direction_mₑ": {"at 8° from [10−1]": 14, "at 11° from [1−11]": "over 50", "at 15° from [110]": "over 50"}, "electron_mass_within_layers_mₑ": 25, "electron_density_of_states_mass_mₑ": 9.7, "effective_density_of_conduction_states_at_300_K_per_cm3": 7.5e+20, "conduction_bottom_at": "zone-boundary point k = (0, 0, 0.5)", "distance_to_the_next_conduction_band_of_its_spin_eV": 0.0, "distance_to_the_conduction_bottom_of_the_other_spin_eV": 0.26, "hole_mass_mₑ": 32, "hole_masses_by_direction_mₑ": {"at 4° from a": 14, "at 8° from the normal to the ab plane": 49, "at 9° from the normal to the ac plane": "over 50"}, "hole_mass_within_layers_mₑ": 22, "hole_density_of_states_mass_mₑ": 7.5, "effective_density_of_valence_states_at_300_K_per_cm3": 5.2e+20, "valence_top_at": "zone-boundary point k = (0.5, 0, 0)", "distance_to_the_next_valence_band_of_its_spin_eV": 0.23, "distance_to_the_valence_top_of_the_other_spin_eV": 0.26}, "ground_state": {"method": "r²SCAN+rVV10", "program": "dft", "energy_above_hull_meV_per_atom": 385, "magnetic_order": "ferromagnetic", "kind_of_order_is_decided_in_this_method": false}, "notes_on_the_results": {"notes": ["Electrons, whose edge lies at the zone-boundary point k = (0, 0, 0.5): 14.4 mₑ at 8° from [10−1], 64 at 11° from [1−11] and 210 at 15° from [110], with a harmonic mean of 33.4. Within the layers the mass runs from 14.5 mₑ at 6° from [10−1] to 94 at 16° from [101], with a harmonic mean of 25.1, or 22.4 with the heavier counted as 50. Their density-of-states mass, that of one band with both spins which would hold as many carriers as all their valleys do, is 9.67 mₑ. At the edge's own wavevector, the next band of its spin lies 0.08 eV higher. Among the states within 0.1 eV of the edge, that vertical distance falls to zero. The other spin's edge lies about 0.26 eV higher.", "Holes, whose edge lies at the zone-boundary point k = (0.5, 0, 0): 14.2 mₑ at 4° from a, 48.9 at 8° from the normal to the ab plane and 320 at 9° from the normal to the ac plane, with a harmonic mean of 31.8. Within the layers the mass runs from 14.2 mₑ at 3° from a to 49.9 at 3° from c, with a harmonic mean of 22.1. Their density-of-states mass, that of one band with both spins which would hold as many carriers as all their valleys do, is 7.52 mₑ. At the edge's own wavevector, the next band of its spin lies 0.31 eV lower. Among the states within 0.1 eV of the edge, that vertical distance falls to about 0.23 eV. The other spin's edge lies about 0.26 eV lower.", "The gap of these bands, 0.82 eV, is well under HSE06's, 1.99, but HSE06 can overstate the gaps of such compounds, so either may be the nearer.", "The remaining notes are on the crystal's structure and ground state.", "Its volume ends 6% smaller than in the measured structure from which it began. The calculation leaves out thermal and zero-point expansion.", "The magnetic order is undecided, since the lowest states are too close to rank with confidence."], "on_the_method": {"known_error": "We have no test on magnets or on bands as narrow as its electrons' and holes', whose masses depend strongly on the functional, and whose real carriers often hop as small polarons."}}, "run_times": {"this_property": ["r²SCAN+rVV10 single point with band energies, 5 runs (74 atoms, 64 k-points, spin-polarised): from 77 s (bands at 1 k-point) to 3.9 min (bands at 320 k-points) on 16 vCPUs (AMD EPYC), summing to 13 min.", "BoltzTraP2, band interpolation and Boltzmann transport (74 atoms, 14 bands, 108 irreducible k-points): 3 s on 4 vCPUs (AMD EPYC).", "Together these used 3.4 vCPU-hours."]}}